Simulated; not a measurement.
{"formula": "BaAuSb2", "space_group": "Cmcm", "property": "Mössbauer parameters", "of": {"nucleus": "121Sb"}, "method": {"name": "r²SCAN+rVV10", "program": "dft", "known_error": "In our tests its isomer shifts missed 16 measured ones by 0.5 mm/s on average, and its quadrupole couplings missed 83 measured ones of various elements, three of them Sb's, by 10% in the median."}, "notes": ["The parameters are for atoms at rest. Velocities are for the γ ray of 37.13 keV. The coupling is eQVzz, for the ground level's tabulated quadrupole moment Q of −543 mb (Stone, IAEA, INDC(NDS)-0833, 2021). A site's number counts its element's sites in the structure's order.", "The isomer shift is against InSb, from the density at the nucleus by a straight line that is fitted to the measured shifts of 16 sites. In our tests that line put InSb itself at +0.47 mm/s, and not at zero. How well it ranks similar crystals hasn't been tested.", "Spin–orbit coupling is left out, which can move the gradients at and beside Au and Sb. In our tests it moved some heavy elements' by next to nothing, and Bi's in Bi₂Se₃ by over half."], "structure": {"cell": {"a": 4.93, "b": 18.58, "c": 5.197}, "sites": [["Ba", "4c", 0, 0.1059, 0.25], ["Au", "4c", 0, 0.3168, 0.25], ["Sb", "4c", 0, 0.4646, 0.25], ["Sb", "4c", 0, 0.7477, 0.25]], "relaxed_in": "r²SCAN+rVV10", "starting_structure": "a calculated one from the Alexandria database"}, "values": {"sites": {"Sb1": {"isomer_shift_mm_per_s": -0.57, "quadrupole_coupling_mm_per_s": -15.5, "Vzz_1e21_V_per_m2": 35.3, "asymmetry": 0.62, "Vzz_axis": "along c"}, "Sb2": {"isomer_shift_mm_per_s": -1.58, "quadrupole_coupling_mm_per_s": 11.12, "Vzz_1e21_V_per_m2": -25.4, "asymmetry": 0.36, "Vzz_axis": "along b"}}, "mean_isomer_shift_mm_per_s": -1.08}, "ground_state": {"method": "r²SCAN+rVV10", "program": "dft", "energy_above_hull_meV_per_atom": 54, "magnetic_order": "none"}, "notes_on_the_results": {"notes": ["By Löwdin's projections, Sb1's valence shell holds 1.63 s and 3.57 p electrons, of which the p orbital along the axis of Vzz holds 0.91 electrons, and the two across it 1.33 each on average; Sb2's valence shell holds 1.73 s and 3.53 p electrons, of which the p orbital along the axis of Vzz holds 1.34 electrons, and the two across it 1.10 each on average. These counts move charge from anions to cations, so they compare only between sites with like neighbours, and to about 0.03 electron. In our tests such counts followed large changes of a gradient, but not always those of about 10%. In a few test crystals an s electron was worth about −19 mm/s of shift, and a p electron +1."]}, "run_times": {"this_property": ["r²SCAN+rVV10 single point with electric field gradients, 2 runs (8 atoms): 21 s (900 k-points) and 25 s (1,728 k-points) on 16 vCPUs (AMD EPYC).", "r²SCAN+rVV10 single point (8 atoms, 400 k-points): 16 s on 16 vCPUs (AMD EPYC).", "Together these used 17 vCPU-minutes."]}}